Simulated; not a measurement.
{"formula": "RbKCdH4", "space_group": "Cmcm", "property": "electric field gradients and quadrupole couplings", "method": {"name": "r²SCAN", "program": "dft", "known_error": "In our tests on 74 crystals, 83 quadrupole couplings of various elements lay typically 10% from the measured ones, and within 25% four times in five, though small ones can be far off."}, "notes": ["The gradients are for atoms at rest. Vzz is the tensor's principal value of largest size. A coupling is the size of eQVzz/h, for the isotope's tabulated quadrupole moment Q (Stone, IAEA, INDC(NDS)-0833, 2021). A site's number counts its element's sites in the structure's order.", "Our tests had no ²H.", "The remaining notes are on the crystal's structure and ground state.", "The gap in r²SCAN is typically 20 to 30% too narrow, by our tests."], "structure": {"cell": {"a": 6.268, "b": 10.743, "c": 8.481}, "sites": [["Rb", "4c", 0, 0.3118, 0.25], ["K", "4a", 0, 0, 0], ["Cd", "4c", 0, 0.6549, 0.25], ["H", "8f", 0, 0.2444, 0.578], ["H", "8g", 0.2379, 0.5545, 0.25]], "relaxed_in": "r²SCAN", "starting_structure": "a calculated one from the Alexandria database"}, "values": {"sites": {"Rb": {"Vzz_1e21_V_per_m2": 1.58, "asymmetry": 0.63, "isotope": "87Rb", "quadrupole_coupling_size_MHz": 5.11, "highest_NQR_line_MHz": 2.72}, "K": {"Vzz_1e21_V_per_m2": 0.84, "asymmetry": 0.62, "Vzz_axis": "along a", "isotope": "39K", "quadrupole_coupling_size_MHz": 1.22, "highest_NQR_line_MHz": 0.649}, "Cd": {"Vzz_1e21_V_per_m2": 2.84, "asymmetry": 0.23}, "H1": {"Vzz_1e21_V_per_m2": 0.64, "asymmetry": 0.12, "isotope": "2H", "quadrupole_coupling_size_MHz": 0.044, "highest_NQR_line_MHz": 0.034}, "H2": {"Vzz_1e21_V_per_m2": 0.53, "asymmetry": 0.02, "isotope": "2H", "quadrupole_coupling_size_MHz": 0.037, "highest_NQR_line_MHz": 0.028}}}, "ground_state": {"method": "r²SCAN", "program": "dft", "energy_above_hull_meV_per_atom": 17, "magnetic_order": "none"}, "run_times": {"this_property": ["r²SCAN single point with electric field gradients (14 atoms, 144 k-points): 15 s on 4 vCPUs (Intel Xeon)."]}}